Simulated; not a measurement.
{"formula": "CaAlB14", "space_group": "Imma", "property": "orbital make-up of the electronic states", "method": {"name": "r²SCAN, with Löwdin's projections of the states", "program": "our DFT code", "known_error": "In our tests on 61 crystals, our DFT code and VASP agreed within 0.05 eV on a centre and 1 point on a share nine times in ten, but another choice of orbitals often changes a share by 10 to 60% of itself, and typically moves a centre by 0.1 eV, or by 0.3 for an early metal's d and 0.7 for a metal's p."}, "notes": ["Our DFT code projects the states on free atoms' orbitals, made orthogonal by Löwdin's method, and our own script averages over energy, so counts and shares are approximate.", "A shell's centre is the mean energy of the middle 80% of its filled states, over all its element's atoms, and its marks are the means around their 10% and 90% points. Its count includes its share of the bonds, so a formally empty shell has one too.", "Energies are from the Fermi level, and states are counted down to −17 eV. A shell may have gaps between its marks, so its centre is a mean and needn't be a level. Weight in a distant band can pull a mark far out, and the centre too.", "Densities of states are of both spins, and are converged to about 5%, except beside narrow peaks and in dips. Those at the Fermi level are averaged over about 0.1 eV, so beside a steep edge they take in its tail.", "The rest of the states lies in shells that aren't named, such as most elements' outer s, or in no orbital, as between the atoms. Most metals' empty p shells aren't projected on, so their neighbours' counts and shares take in part of that weight.", "The empty d shell of Ca is projected on for the shares, and not for the counts.", "The d shell of Ca is wide enough to take in part of the neighbours' states, so its weight at the Fermi level can be too high."], "values": {"filled_shells": {"Al 3p": {"electrons_per_atom": 1.3, "centre_eV": -9.53, "lower_mark_eV": -14.4, "upper_mark_eV": -4.1}, "B 2p": {"electrons_per_atom": 2.4, "centre_eV": -6.73, "lower_mark_eV": -12.4, "upper_mark_eV": -3.4}}, "states_at_the_fermi_level_per_eV_per_atom": 0.073, "mean_states_per_eV_per_atom_in_ranges_from_the_fermi_level": {"−1.5 to 0 eV": 0.042, "−0.3 to 0 eV": 0.077, "0 to 0.3 eV": 0.073, "0 to 1.5 eV": 0.14}, "shares_at_the_fermi_level_percent": {"B 2p": 65, "Ca 3d": 15, "Al 3p": 6, "the rest": 14}, "states_at_the_fermi_level_per_eV_per_atom_of_its_element": {"Ca 3d": 0.18, "Al 3p": 0.065, "B 2p": 0.054}}, "structure": {"cell": {"a": 5.892, "b": 10.457, "c": 8.256}, "sites": [["Ca", "4e", 0, 0.25, 0.6474], ["Al", "4c", 0.25, 0.25, 0.25], ["B", "8h", 0, 0.089, 0.1667], ["B", "8h", 0, 0.145, 0.3734], ["B", "8h", 0, 0.1664, 0.9643], ["B", "16j", 0.1626, 0.0597, 0.8383], ["B", "16j", 0.2479, 0.0796, 0.0475]], "relaxed_in": "r²SCAN", "starting_structure": "a calculated one from the Alexandria database"}, "ground_state": {"method": "r²SCAN", "program": "our DFT code", "energy_above_hull_meV_per_atom": 48, "magnetic_order": "none"}, "notes_on_the_results": {"notes": ["Within 1.5 eV of the Fermi level the density of states, per eV and atom and averaged over about 0.1 eV, is highest (0.22) at +1.25 eV. Unaveraged, it is under 0.002, as in a gap or a very light band, from about −2.47 to −1.12 eV.", "The remaining notes are on the crystal's structure and ground state.", "The ground state's Fermi level lies about 1.2 eV above a gap of about 1.3 eV, with 2 electrons between them for every 32 atoms."]}, "run_times": {"this_property": ["Our DFT code, r²SCAN single point with density of states, 2 runs (32 atoms, 8×8×8 k-mesh, 14×14×14 k-mesh for the density of states): 66 to 75 s each on 16 vCPUs (AMD EPYC).", "Of these, the runs added for the analysis of the shells (methods run: r²SCAN) used 20 vCPU-minutes.", "Of these, the runs added for the analysis of the Fermi level (methods run: r²SCAN) used 18 vCPU-minutes.", "A calculation may also rest on runs that weren't added for it."]}}